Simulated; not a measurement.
{"formula": "Ti4Rh7Ge6", "space_group": "Im-3m", "property": "optical response and colour of a metal", "method": {"name": "r²SCAN", "program": "dft", "known_error": "In our tests on 21 metals, its reflectance near 633 nm missed the measured one by 4 percentage points in the median, but by 19 to 28 in copper, TiN and AuAl₂, and in an earlier test by 38 in VN."}, "notes": ["The spectrum is that of independent particles, without local fields or spin–orbit coupling. The free electrons' damping isn't calculated, but taken as 0.1 eV. The transitions between bands are smeared by 0.1 eV, and their lifetimes, which would smooth peaks and dips, are left out.", "A reflectance is a flat surface's at normal incidence, and the colour is that of its mirror reflection in daylight. They and ε are means over polarisations. The film is free-standing and has that mean ε, and the sunlight is AM1.5G. The sphere is far smaller than the wavelength, and a value for a range is a mean over photon energy. The dip is the lowest clear local minimum from 390 to 750 nm, and its place is only rough.", "The lowest plasmon is taken as the first energy at which ε₁ rises through zero with an ε₂ under 2, or under 5 if that zero is sharp. The strongest peak of energy loss can lie far higher. Over 8 eV ε₁ often grazes zero, so the plasmon can be many eV wide, and another zero could have counted. Its energy hasn't been tested against measurement."], "values": {"unscreened_plasma_energy_of_free_electrons_eV": 1.88, "lowest_plasmon_eV": 19.79, "interband_onset_eV": null, "reflectance_percent": {"450 nm": 53, "550 nm": 53, "633 nm": 52, "650 nm": 52}, "permittivity_at_633_nm": {"ε1": 12, "ε2": 25}, "dip_in_reflectance": {"wavelength_nm": 530, "reflectance_percent": 52}, "interband_ε2": {"0.5 eV": 7.2, "0.75 eV": 29, "1 eV": 32, "1.25 eV": 29, "1.5 eV": 39, "2 eV": 26, "3 eV": 27, "5 eV": 8.4}, "colour_CIELAB": {"L*": 78, "a*": 1, "b*": 0, "C*": 1}, "sunlight_absorbed_by_an_opaque_piece_percent": 44, "daylight_through_a_10_nm_film_percent": 17, "absorption_of_a_small_sphere_in_water_um2_per_um3": {"400 to 700 nm": 8.8, "700 to 1350 nm": 2.9}, "mean_interband_ε2_from_800_to_2500_nm": 29}, "structure": {"cell": {"a": 7.971}, "sites": [["Ti", "8c", 0.25, 0.25, 0.25], ["Rh", "2a", 0, 0, 0], ["Rh", "12d", 0.25, 0, 0.5], ["Ge", "12e", 0.3117, 0, 0]], "relaxed_in": "r²SCAN", "starting_structure": "a calculated one from the Alexandria database"}, "ground_state": {"method": "r²SCAN", "program": "dft", "energy_above_hull_meV_per_atom": 39, "magnetic_order": "none"}, "notes_on_the_results": {"notes": ["The mean ε₁ first rises through zero at 0.29 eV, but with an ε₂ of 20 that is too damped to count as a plasmon. The lowest zero that is sharp, or has little loss, is the plasmon at 19.79 eV.", "Up to 8 eV, the mean ε₂ of the transitions between bands has local peaks of 34 at 0.9 eV and 43 at 1.4 eV. It is already over 1 at 0.3 eV, the lowest energy that is looked at, so no onset is given. A clear window, in which it stays under 1 just above the plasmon, is looked for only where the plasmon lies under 5 eV.", "The absorption of a small sphere of it in water has no strong, clear peak between 0.5 and 5 eV, but rises to 64 μm² per μm³ by 5 eV. The sphere's plasmon needs ε₁ near −3.5 and a small ε₂."]}, "run_times": {"this_property": ["r²SCAN single point with independent-particle optics (17 atoms, 7×7×7 k-mesh, 261 bands, k·p interpolation between the k-points): 71 s on 4 vCPUs (AMD EPYC)."]}}